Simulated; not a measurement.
{"formula": "Ge(BF4)2", "space_group": "C2", "property": "large polarons", "method": {"name": "r²SCAN+rVV10, by Fröhlich's model and Feynman's solution of it, from the band masses, the Born charges and the vibrations at Γ, with the response to a field in r²SCAN", "program": "dft", "known_error": "In our tests on six simple semiconductors and halides, the electrons' coupling lay within 20% of the value that follows from measurements in five (listed by Devreese, arXiv:cond-mat/0004497) and was half of it in CuCl (whose measured phonon we took from memory), and holes, edges of d or f bands and compounds of Pb, Bi or Po weren't tested."}, "notes": ["Masses are in electron masses, at the polar phonons' energy from each band edge, and α is the Fröhlich coupling. The model leaves out short-range forces, which can trap a carrier whatever its α.", "Here k is in the reciprocal vectors of the cell that is given.", "The remaining notes are on the crystal's structure and ground state.", "The gap of a halide in r²SCAN+rVV10 is typically 25 to 35% too narrow, by our tests."], "caution": "Some of these results are doubtful; see the notes after them.", "structure": {"cell": {"a": 9.132, "b": 5.015, "c": 6.019, "beta": 112.21}, "sites": [["Ge", "2a", 0, 0, 0], ["B", "4c", 0.1973, 0.8234, 0.6903], ["F", "4c", 0.1269, 0.3123, 0.1818], ["F", "4c", 0.1367, 0.603, 0.7552], ["F", "4c", 0.1498, 0.0577, 0.7763], ["F", "4c", 0.1666, 0.8443, 0.4509]], "relaxed_in": "r²SCAN+rVV10", "starting_structure": "a guess, made by putting other elements into another crystal's structure, and relaxing or resizing it with learned potentials"}, "values": {"electron_frohlich_coupling": 8.63, "electron_polaron_binding_meV": null, "electron_polaron_mass_m_e": null, "hole_frohlich_coupling": 15.3, "hole_polaron_binding_meV": null, "hole_polaron_mass_m_e": null, "mean_longitudinal_polar_phonon_meV": 47}, "ground_state": {"method": "r²SCAN+rVV10", "program": "dft", "energy_above_hull_meV_per_atom": 1, "magnetic_order": "none"}, "notes_on_the_results": {"notes": ["ε∞ is 2.22 and ε₀ is 11.7, and 1/ε∞ − 1/ε₀, as a mean over directions, is 0.353. The longitudinal polar modes that screen most lie between 17 and 155 meV. One mean stands for them only roughly.", "Electrons, at the zone-boundary point k = (1, 0, 0): the conductivity mass is 1.7, and α uses ⟨√m⟩² = 1.8. Summed over the polar modes, α is 8.63, and with a mean phonon of 47 meV the length √(ħ/2mω) is 6.7 Å. The polaron is bound by 511 meV, and its mass is 100. The polaron's binding and mass count as no value, since so strongly coupled a carrier may well trap itself and hop, which a large polaron's model doesn't describe.", "Holes, at a point near k = (1, 0.37, −0.49): the conductivity mass is 5.0, and α uses ⟨√m⟩² = 5.7. Summed over the polar modes, α is 15.33, and with a mean phonon of 47 meV the length √(ħ/2mω) is 3.8 Å. The polaron is bound by 1320 meV, and its mass is 8400. With the band's anisotropy, the coupling is taken to add to the polaron's mass as α = 17.76 would in a round band. By direction and band, the masses run from about 2.8 to 12 or more, so one mass stands for them only roughly. The polaron's binding and mass count as no value, since so strongly coupled a carrier may well trap itself and hop, which a large polaron's model doesn't describe."]}, "run_times": {"this_property": ["r²SCAN+rVV10 finite-difference Γ-point phonons with their ground state (11 atoms, 72 k-points): 78 s on 16 vCPUs (Intel Xeon).", "r²SCAN DFPT permittivity and Born charges with their ground state (11 atoms, 72 k-points, further k-points of its own for the field's response): 10 s on 16 vCPUs (AMD EPYC).", "r²SCAN+rVV10 single point with band energies, 2 runs (11 atoms, 72 k-points): 9 s (bands at 105 k-points) and 21 s (bands at 393 k-points) on 16 vCPUs (Intel Xeon).", "r²SCAN+rVV10 single point with band energies, 2 runs (11 atoms, 72 k-points): 10 s (bands at 5 k-points) and 11 s (bands at 1 k-point) on 4 vCPUs (Intel Xeon).", "Together these used 33 vCPU-minutes."]}}